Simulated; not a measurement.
{"formula": "Mg3RhAu2In3", "space_group": "P-62m", "property": "plasma frequency and Fermi velocity", "method": {"name": "r²SCAN", "program": "The DFT code and BoltzTraP2 26.3.1", "known_error": "In our tests on 28 metals, its plasma frequencies missed the measured ones by 13% in the median and were mostly too high, most of all in the magnets Fe and FeSn, at 1.7 and 2.6 times the measured."}, "notes": ["BoltzTraP2 interpolated the bands from 660 irreducible k-points. The sums over the Fermi surface are at 300 K, without spin–orbit coupling. The plasma frequency is Drude's, unscreened. All electrons are taken to have one mean free path λ, which isn't calculated. Correlations that make electrons heavier are left out."], "values": {"plasma_frequency_eV": 5.12, "rms_fermi_velocity_1e5_m_per_s": 8.57, "resistivity_times_mean_free_path_1e-16_ohm_m2": 17.5, "lowest_plasma_frequency_eV": 4.3, "highest_plasma_frequency_eV": 5.49, "resistivity_times_mean_free_path_along_best_axis_1e-16_ohm_m2": 16.3, "resistivity_times_mean_free_path_along_worst_axis_1e-16_ohm_m2": 20.5}, "structure": {"cell": {"a": 7.69, "c": 3.395}, "sites": [["Mg", "3f", 0.3836, 0, 0], ["Rh", "1a", 0, 0, 0], ["Au", "2d", "1/3", "2/3", 0.5], ["In", "3g", 0.7264, 0, 0.5]], "relaxed_in": "r²SCAN", "starting_structure": "a calculated one from the Alexandria database"}, "ground_state": {"method": "r²SCAN", "program": "dft", "energy_above_hull_meV_per_atom": 10, "magnetic_order": "none"}, "notes_on_the_results": {"notes": ["The plasma frequency is 5.49 eV in the ab plane and 4.30 along c, with a root mean square of 5.12. On their own k-mesh, these sums have 0.26 states per eV and atom at the Fermi level.", "The resistivity times λ is 16.3 × 10⁻¹⁶ Ω m² in the ab plane and 20.5 along c, with a harmonic mean of 17.5."]}, "run_times": {"this_property": ["r²SCAN single point with band energies, 2 runs (9 atoms, 300 k-points): 22 s (bands at 56 k-points) and 31 s (bands at 120 k-points) on 4 vCPUs (AMD EPYC).", "r²SCAN single point with band energies, 5 runs (9 atoms, 300 k-points): from 14 s (bands at 266 k-points) to 27 s (bands at 320 k-points) on 16 vCPUs (AMD EPYC), summing to 1.9 min.", "BoltzTraP2, band interpolation and Boltzmann transport, 4 runs (9 atoms, 5 bands): from 11 s (120 irreducible k-points) to 21 s (660 irreducible k-points) on 4 vCPUs (AMD EPYC), summing to 58 s.", "Together these used 37 vCPU-minutes."]}}